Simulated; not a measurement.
{"formula": "Sc4Sb3", "space_group": "I-43d", "property": "electric field gradients and quadrupole couplings", "method": {"name": "r²SCAN", "program": "dft", "known_error": "In our tests on 74 crystals, none a known magnet or with a U, 83 quadrupole couplings lay typically 10% from the measured ones, but small ones can be far off, and in four salts with nearly degenerate d orbitals Fe's Mössbauer splittings were mostly 1.6 to 3 times too large."}, "notes": ["The gradients are for atoms at rest. Vzz is the tensor's principal value of largest size. A coupling is the size of eQVzz/h, for the isotope's tabulated quadrupole moment Q (Stone, IAEA, INDC(NDS)-0833, 2021).", "Spin–orbit coupling is left out, which can move the gradients at and beside Sb. In our tests it moved some heavy elements' by next to nothing, and Bi's in Bi₂Se₃ by over half.", "The gradients are those of the magnetic state, whose order, uneven filling of the orbitals or slight distortion can give a site a gradient or an asymmetry that the structure's symmetry forbids. Where it makes a site's atoms differ, the largest is given. An NQR line leaves out the hyperfine field of that order, which would split it.", "The remaining notes are on the crystal's structure and ground state.", "r²SCAN can give a metal moments that are too large, or that the real one lacks, and can choose the wrong order."], "caution": "Some of these results are doubtful; see the notes after them.", "structure": {"cell": {"a": 8.716}, "sites": [["Sc", "16c", 0.0773, 0.0773, 0.0773], ["Sb", "12a", 0.375, 0, 0.25]], "relaxed_in": "r²SCAN", "starting_structure": "a calculated one, made by putting other elements into a structure from the Materials Project or the Crystallography Open Database and relaxing it with the learned potential PET-OMat"}, "values": {"sites": {"Sc": {"Vzz_1e21_V_per_m2": 0.62, "asymmetry": 0.0, "isotope": "45Sc", "quadrupole_coupling_size_MHz": 3.31, "highest_NQR_line_MHz": 0.71}, "Sb": {"Vzz_1e21_V_per_m2": 4.76, "asymmetry": 0.0, "Vzz_axis": "along ⟨100⟩", "isotope": "121Sb", "quadrupole_coupling_size_MHz": 62.5, "highest_NQR_line_MHz": 18.7}}}, "ground_state": {"method": "r²SCAN", "program": "dft", "energy_above_hull_meV_per_atom": 16, "magnetic_order": "ferromagnetic"}, "notes_on_the_results": {"notes": ["Among the atoms of Sb, Vzz lies along 3 different directions.", "By Löwdin's projections, Sb's p orbital along the axis of Vzz holds 1.34 electrons, and the two across it 1.37 each on average. These counts move charge from anions to cations, so they compare only between sites with like neighbours, and to about 0.03 electron. In our tests an imbalance of under 0.2 electron followed the gradient poorly.", "At Sc, a coarser mesh of k-points may change the gradient by up to a quarter, or by 0.04 × 10²¹ V/m² where it is small."]}, "run_times": {"this_property": ["r²SCAN single point with electric field gradients, 2 runs (14 atoms, spin-polarised): 30 s (7×7×7 k-mesh) and 51 s (9×9×9 k-mesh) on 16 vCPUs (AMD EPYC).", "r²SCAN single point (14 atoms, 256 k-points, spin-polarised): 1.9 min on 4 vCPUs (AMD EPYC).", "Together these used 29 vCPU-minutes."]}}